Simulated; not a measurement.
{"subject": "Diffusion of one Co adatom on Ta(110) under 3% of biaxial compression", "series": ["Adatoms on Ta(110) under 3% of biaxial compression, in which the adatom changes", "Co adatoms on Ta(110), under strain, in which the biaxial strain changes"], "substrate": "The cell has Ta₆₄ and one adatom, in 11.07 × 11.07 Å at 109°, and is 22.5 Å high. It was cut from the bcc crystal (a = 3.294 Å in r²SCAN+rVV10), with close-packed rows along x, and its lowest 32 atoms are held. The clean slab was relaxed in each semilocal method, also from one random shake, which found nothing lower by over 0.02 eV. No other reconstruction was tried, whatever the real face does.", "method": {"r²SCAN+rVV10": "Plane-wave PAW in the DFT code, with a cutoff of 510 eV (the middle of a smooth one), 3 × 3 k-points centred on Γ, Gaussian smearing of 0.15 eV extrapolated to zero, and a dipole correction. Spin is collinear, with a free moment. Each site and saddle is converged to 0.03 eV/Å on DFT's own forces, and each saddle's DFT curvature along its path is negative or nearly zero, unless a doubt says otherwise. Forces had an SCF tolerance of 1e-6 eV an atom, which is looser than the default. Each energy had the default, and the program's search for lower electronic states.", "PBEsol": "Converged in the same way at its own lattice constant (-0.4%), with a cutoff of 420 eV. Its points began at r²SCAN+rVV10's, and it had no search of its own for other sites or paths.", "RPBE": "Converged in the same way at its own lattice constant (+1.4%), with a cutoff of 420 eV. Its points began at r²SCAN+rVV10's, and it had no search of its own for other sites or paths.", "search": "The learned potential PET-OMat-S v1.0.0, corrected to this case's 12 r²SCAN+rVV10 points, proposed the structures. From 6 unlike places it found 1 site and traced 2 paths between sites, and 1 exchange with one surface atom, of which DFT followed the lowest if it came within about 0.6 eV of the hops. Every energy here is DFT's, but which sites a saddle joins, and the stability of each point in other directions, rest on that corrected potential. An exchange that DFT didn't follow can still end far below the adatom's lowest site.", "left_out": "The energies have no zero-point or thermal part, and no spin–orbit coupling. The cell is neutral, and the surface has no defects but those named."}, "known_errors": ["No measurement on a strained, capped, alloyed or partly covered metal was compared. Against 87 measured barriers on flat faces, mostly of metals, r²SCAN+rVV10's median error is 26% (0.08 eV), more often too high than too low, which misses our mark of 20%. Between cases that share an adatom or a substrate and differ by over 0.1 eV, it has the right order in 169 of 186 pairs, with a mean error of 47% of the mean difference. The measurements have errors too, and those of different laboratories sometimes differ severalfold. On the 67 that all three have, the median errors are 25% in r²SCAN+rVV10, 26% in PBEsol and 19% in RPBE.", "Against 26 measured adsorption energies of metal atoms, nearly all on metals, r²SCAN+rVV10's median error is 26% (0.53 eV; always guessing the measured median gives 15%), and it binds too strongly in 21. That misses our mark of 10%.", "A harder search from other starts, begun on another potential, was made for 24 random cases of this sort. It changed none of 31 barriers by over 0.03 eV, and 2 more had a value in only one of the searches. Rearranged structures are only met by chance, and it met one over 0.1 eV below the usual search's lowest in 1 of those cases. In one its lowest site was 1.6 eV (20%) higher.", "In 15 random cases on flat metals, two more layers with a finer k-mesh and more vacuum changed barriers by a mean of 0.01 eV (2% of their mean size) and at most 0.03 eV, and adsorption energies by a mean of 0.04 eV (1% or less of their mean size) and at most 0.14 eV. In 1 case the larger cell gave no barrier. In one more the two cells' lowest sites were unlike structures, 2.8 eV apart.", "In 11 random cases on flat metals, a wider cell changed barriers by a mean of 0.01 eV (3% of their mean size) and at most 0.07 eV, and adsorption energies by a mean of 0.04 eV (1% of their mean size) and at most 0.11 eV. In one more the two cells' lowest sites were unlike structures, 1.1 eV apart."], "meanings": "An adsorption energy is from the clean slab and the free atom, and is negative where the atom binds. A barrier for hopping is the highest saddle on the lowest route that was found from the adatom's lowest site to a copy of it, less that site's energy. A structure counts as rearranged, and not as a site, if an atom of the slab has left its place, or if the adatom lies over 2 Å below where it would touch the slab from above (by covalent radii).", "energies_eV": {"barrier for hopping, in the easiest direction": {"r²SCAN+rVV10": 0.454, "PBEsol": 0.517, "RPBE": 0.489}, "adsorption energy": {"r²SCAN+rVV10": -4.688, "PBEsol": -5.562, "RPBE": -4.394}}, "agreement_between_methods": ["The barrier for hopping spans 0.063 eV among these 3 methods, or 13% of their mean size.", "The adsorption energy spans 1.168 eV among these 3 methods, or 24% of their mean size.", "They agree on the sign of each energy that more than one of them gives."], "rates_per_second": {"about": "At 25, 100, 250 and 400 °C, for crossing one copy of that saddle from the site that its barrier counts from, by transition-state theory with no tunnelling or recrossing. Every method takes r²SCAN+rVV10's prefactors, which treat the adatom alone, on a held slab, as a quantum harmonic oscillator. The prefactors haven't been checked against measurements, and an error of 0.1 eV in a barrier changes a rate 49-fold at 25 °C and 5.6-fold at 400 °C.", "hopping, in the easiest direction": {"prefactor": "2.5e12, 2.5e12, 2.5e12, 2.5e12 (from vibrations of 2.1, 4.5 and 5.6 THz at the site, and 4.0 and 5.3 THz across the saddle)", "r²SCAN+rVV10": "5.3e4, 1.8e6, 1.0e8, 9.8e8", "PBEsol": "4.5e3, 2.6e5, 2.6e7, 3.3e8", "RPBE": "1.3e4, 6.1e5, 4.8e7, 5.4e8", "fastest_over_slowest": "12, 7.1, 4, 3"}}, "routes_in_r²SCAN+rVV10": {"barrier for hopping, in the easiest direction": "Routes of this height span the whole plane. On the corrected potential one of them has 1 move, of 2.8 Å, and advances by (-2.8, 0.0) Å."}, "sites_and_saddles_in_r²SCAN+rVV10": {"lowest site": {"place": "a long bridge (the lattice's own site)", "nearest_neighbours_A": "2 Ta at 2.46, 2 Ta at 2.77", "height_over_the_clean_slab's_outermost_atom_A": 1.75, "most_displaced_atom_of_the_slab": "Ta, by 0.10 Å", "adatom's_Bader_charge_e": -0.52, "adatom's_Hirshfeld_moment_muB": 1.71, "cell's_moment_muB": 0.98, "change_in_the_work_function_eV": -0.27, "atoms_around_the_adatom_A": "Co 0.00 0.00 0.00; Ta -0.97 -1.38 -1.79; Ta 0.98 1.38 -1.79; Ta -1.80 1.27 -1.68; Ta 1.80 -1.27 -1.68; Ta 0.00 0.00 -4.12"}, "saddle of the hop": {"energy_over_the_lowest_site_eV": 0.454, "place": "a short bridge", "nearest_neighbours_A": "2 Ta at 2.43", "height_over_the_clean_slab's_outermost_atom_A": 1.89, "most_displaced_atom_of_the_slab": "Ta, by 0.11 Å", "adatom's_Bader_charge_e": -0.41, "adatom's_Hirshfeld_moment_muB": 1.86, "cell's_moment_muB": 1.26, "change_in_the_work_function_eV": -0.33, "adatom's_rough_share_of_the_motion_along_the_path": 0.95, "atoms_around_the_adatom_A": "Co 0.00 0.00 0.00; Ta -0.48 1.37 -1.95; Ta 0.48 -1.37 -1.95; Ta -2.25 -1.27 -1.80; Ta 2.25 1.27 -1.80; Ta -3.26 1.32 -1.86; Ta 3.26 -1.32 -1.86"}}, "clean_surface": {"work_function_eV": {"r²SCAN+rVV10": 5.13, "PBEsol": 4.97, "RPBE": 4.76}, "top_layer's_d_band_centre_from_the_Fermi_level_eV": {"r²SCAN+rVV10": {"Ta": 1.27}}}, "free_atom": {"moment_muB": {"r²SCAN+rVV10": 3.0, "PBEsol": 3.0, "RPBE": 3.0}}, "notes_on_the_results": {"doubts": ["The methods give the adatom unlike spins at its lowest site, with 1.7 μB in r²SCAN+rVV10, 0.0 μB in PBEsol and 0.7 μB in RPBE."]}, "run_times": ["r²SCAN+rVV10 relaxation of a bulk metal in the DFT code (1 atoms): 12 s on 8 vCPUs (AMD EPYC).", "r²SCAN+rVV10 relaxation of a clean slab (64 atoms): 727 s on 16 vCPUs (AMD EPYC).", "search for sites and paths on the learned potential PET-OMat-S v1.0.0 (65 atoms): 178 s on 8 vCPUs (Intel Xeon).", "r²SCAN+rVV10 single points that steer the search in the DFT code, 3 runs (65 atoms): 374 to 599 s each on 16 vCPUs (AMD EPYC, AMD EPYC 9755).", "search for sites and paths on the learned potential PET-OMat-S v1.0.0, corrected to the DFT points so far, 2 runs (65 atoms): 83 to 120 s each on 8 vCPUs (AMD EPYC, Intel Xeon).", "r²SCAN+rVV10 points that settle a minimum, and its search for lower states, in the DFT code (65 atoms): 4,277 s on 16 vCPUs (Intel Xeon).", "convergence of a site or saddle in the DFT code, with no result as it ran out of memory: 1,315 s on 16 vCPUs (AMD EPYC).", "r²SCAN+rVV10 points that settle a saddle, and its search for lower states, in the DFT code (65 atoms): 1,209 s on 32 vCPUs (AMD EPYC).", "r²SCAN+rVV10 single point of a clean slab, with the search for lower states, in the DFT code (64 atoms): 1,093 s on 16 vCPUs (Intel Xeon).", "r²SCAN+rVV10 states of a free atom in the DFT code (1 atoms): 152 s on 8 vCPUs (AMD EPYC).", "r²SCAN+rVV10 single points for the adatom's vibrations in the DFT code, 2 runs (65 atoms): 2,030 to 3,032 s each on 16 vCPUs (AMD EPYC 9755, Intel Xeon 6975P-C).", "PBEsol relaxation of a bulk metal in the DFT code (1 atoms): 8 s on 8 vCPUs (AMD EPYC).", "PBEsol relaxation of a clean slab, 2 runs (64 atoms): 57 to 420 s each on 16 vCPUs (AMD EPYC, AMD EPYC 9755).", "PBEsol single point of a clean slab, with the search for lower states, in the DFT code (64 atoms): 898 s on 16 vCPUs (AMD EPYC 9755).", "PBEsol states of a free atom in the DFT code (1 atoms): 26 s on 8 vCPUs (AMD EPYC).", "PBEsol points that settle a minimum, and its search for lower states, in the DFT code (65 atoms): 1,020 s on 16 vCPUs (AMD EPYC).", "PBEsol points that settle a saddle, and its search for lower states, in the DFT code (65 atoms): 1,349 s on 16 vCPUs (AMD EPYC).", "RPBE relaxation of a bulk metal in the DFT code (1 atoms): 9 s on 8 vCPUs (AMD EPYC).", "RPBE relaxation of a clean slab, 2 runs (64 atoms): 37 to 647 s each on 16 vCPUs (AMD EPYC, Intel Xeon).", "RPBE single point of a clean slab, with the search for lower states, in the DFT code (64 atoms): 1,625 s on 16 vCPUs (Intel Xeon).", "RPBE states of a free atom in the DFT code (1 atoms): 30 s on 8 vCPUs (AMD EPYC).", "RPBE points that settle a minimum, and its search for lower states, in the DFT code (65 atoms): 1,147 s on 16 vCPUs (Intel Xeon).", "RPBE points that settle a saddle, and its search for lower states, in the DFT code (65 atoms): 672 s on 16 vCPUs (AMD EPYC)."]}